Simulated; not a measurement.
{"formula": "LaYAgZn", "space_group": "P4mm", "property": "plasma frequency and Fermi velocity", "method": {"name": "r²SCAN", "program": "The DFT code and BoltzTraP2 26.3.1", "known_error": "In our tests on 28 metals, its plasma frequencies missed the measured ones by 13% in the median and were mostly too high, most of all in the magnets Fe and FeSn, at 1.7 and 2.6 times the measured."}, "notes": ["BoltzTraP2 interpolated the bands from 195 irreducible k-points. The sums over the Fermi surface are at 300 K, without spin–orbit coupling. The plasma frequency is Drude's, unscreened. All electrons are taken to have one mean free path λ, which isn't calculated. Correlations that make electrons heavier are left out.", "These are the figures of the magnetic order that is given, and can change much with that order."], "caution": "The crystal's structure or ground state is in some doubt; see the notes after the results.", "structure": {"cell": {"a": 3.659, "c": 7.487}, "sites": [["La", "1a", 0, 0, 0], ["Y", "1a", 0, 0, 0.4861], ["Ag", "1b", 0.5, 0.5, 0.7119], ["Zn", "1b", 0.5, 0.5, 0.2655]], "relaxed_in": "r²SCAN", "starting_structure": "a calculated one from the Alexandria database"}, "values": {"plasma_frequency_eV": 3.52, "rms_fermi_velocity_1e5_m_per_s": 4.35, "resistivity_times_mean_free_path_1e-16_ohm_m2": 18.0, "lowest_plasma_frequency_eV": 3.26, "highest_plasma_frequency_eV": 3.65, "resistivity_times_mean_free_path_along_best_axis_1e-16_ohm_m2": 16.9, "resistivity_times_mean_free_path_along_worst_axis_1e-16_ohm_m2": 20.6, "spin_polarisation_of_current_percent": -12}, "ground_state": {"method": "r²SCAN", "program": "dft", "energy_above_hull_meV_per_atom": 7, "magnetic_order": "ferromagnetic", "kind_of_order_is_decided_in_this_method": false}, "notes_on_the_results": {"notes": ["The plasma frequency is 3.65 eV in the ab plane and 3.26 along c, with a root mean square of 3.52.", "The resistivity times λ is 16.9 × 10⁻¹⁶ Ω m² in the ab plane and 20.6 along c, with a harmonic mean of 18.0.", "The mean plasma frequency is 2.33 eV for the majority spin and 2.64 eV for the minority spin, which add in squares. In these sums the two spins have 0.27 and 0.36 states per eV and atom, with root-mean-square velocities of 4.42 and 4.29 × 10⁵ m/s. With one relaxation time, the current's spin polarisation is 12%, in favour of the minority spin.", "The remaining notes are on the crystal's structure and ground state.", "The magnetic order is undecided, since a rougher run with opposed spins, which are slight within the atomic spheres, ended near or below parallel spins and wasn't followed up. DFT often gives a metal weak moments that the real one lacks, so this one's may not be real."]}, "run_times": {"this_property": ["r²SCAN single point with band energies, 3 runs (4 atoms, 2,028 k-points, spin-polarised): from 20 s (bands at 90 k-points) to 24 s (bands at 320 k-points) on 16 vCPUs (AMD EPYC), summing to 65 s.", "BoltzTraP2, band interpolation and Boltzmann transport, 2 runs (4 atoms, 10 bands): 5 s (90 irreducible k-points) and 5 s (195 irreducible k-points) on 4 vCPUs (AMD EPYC).", "Together these used 18 vCPU-minutes."]}}